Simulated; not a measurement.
{"material": "amorphous SiO₂/largely crystalline HfO₂ with an oxide layer of 75% B and 25% In", "family": "dipole layers between amorphous silica and largely crystalline hafnia", "design": {"dopant": "B", "codopant": "In", "share": 25}, "added_cations_1e14_per_cm2": {"B": 5.44, "In": 1.81}, "method": "Learned potentials made this structure. NEP89 quenched the two films, and PET-MAD relaxed them, and then, with every mass set to 25 u, melted the middle of the stack at 5000 K, held it at 3200 K for 4.5 ps, cooled it to 1400 K in 9 ps and then to 100 K, and relaxed it. r²SCAN at 500 eV (PAW, Γ point, dipole correction) then relaxed it for up to 12 steps, towards 0.12 eV/Å. Atoms tagged 0 stayed where the potentials put them, and those tagged 2 moved as one body. The undoped stacks' and crystalline oxides' values were calculated beforehand in the DFT code, with the same PAW files. A threshold shift is the vacuum step of a blank, which is the same stack with a layer of HfO₂, less this stack's.", "check_against_measurements": "This method missed its check: for six elements, differences between mean shifts were 0.32 V off, where 0.25 was allowed and predicting no change gives 0.44. That supports a large change's direction, and not its size. The other quantities are unchecked. No measured shift was compared for B. No measured shift was compared for In.", "limits": "There is no silicon channel, gate metal or fixed charge, and the layer was put at the interface by hand. The potentials have no explicit long-range electrostatics. PET-MAD's energies favour large dipoles more than r²SCAN's do, so it probably exaggerates differences between layers. The slab's free faces can set its gap. The melt's height is fixed by an assumed volume for each oxide, which the added thickness mostly repeats.", "note": "This is one small glass. Its step scatters from glass to glass by 0.6 to 1.2 V, depending on the layer, so only the mean of many is a prediction. A state's shares are as the DFT code divides it among the atoms, and another division would give other shares.", "zero_of_the_shifts": "The blank only adds HfO₂ to HfO₂, which should shift nothing, yet its vacuum step lies 0.26 ± 0.05 V from that of the stack with no layer, for an unknown cause. So the zero of these shifts is unsure by about that much, and those from the blank were mostly more negative than the measured ones. This layer's mean shift is negative from the blank and positive from the stack with no layer, so the calculation doesn't show which way it moves a threshold.", "threshold_shift_of_all_cells_V": {"mean": -0.153, "standard_error": 0.076, "cells": 126, "mean_from_the_stack_with_no_layer": 0.111}, "r2SCAN": {"vacuum_step_hafnia_less_silica_eV": -0.602, "slab_gap_eV": 3.833, "highest_filled_state_shares": {"Si": 0.0, "O": 0.95, "Hf": 0.05, "In": 0.0, "B": 0.0}, "lowest_empty_state_shares": {"Si": 0.03, "O": 0.51, "Hf": 0.18, "In": 0.25, "B": 0.03}, "threshold_shift_V": -0.639, "largest_force_left_eV_per_angstrom": 0.12, "dopants": {"B": {"effective_coordination_number": 2.96, "oxygen_bond_angstrom": 1.371, "share_of_its_oxygens_on_Si": 0.06, "share_of_its_oxygens_on_Hf": 0.76}, "In": {"effective_coordination_number": 4.72, "oxygen_bond_angstrom": 2.136, "share_of_its_oxygens_on_Si": 0.4, "share_of_its_oxygens_on_Hf": 0.4}}, "Si_O_Si_bridges": 45, "oxygens_on_one_Si": 6, "O_O_bonds": 0}, "structure_from_the_learned_potentials": {"cell_angstrom": [10.5, 10.5, 29.0], "elements": "Si Si O O O O Si Si O Si Si Si O O Si O O O O O Si Si Si O Si Si O O Si Si O Si O O O O O Si Si O O O O O O O O O O O Si O Si O O O Si O O O Si O O O O O O O O Si Si O O O O O Hf Hf Hf O O O Hf O O O O O Hf O Hf O Hf O O O O Hf O O Hf O Hf Hf Hf O O Hf Hf O Hf O O O O O Hf O O O O O Hf Hf Hf O Hf O Hf O O O O O O Hf O O O O O Hf O Hf O In O O In O O B B B O O O B O O O B O B", "tags": "11101110100010000010101010011111000100001110011001001010010111100110010111211111121212222121212112221222111211222212111221212112221111222222112111111111111111111111", "positions_angstrom": [[1.577, 0.436, 12.525], [8.072, 1.08, 9.376], [2.056, 5.764, 9.724], [2.651, 1.291, 7.371], [7.744, 4.674, 18.826], [2.822, 9.227, 16.342], [4.358, 7.715, 12.421], [8.625, 1.405, 6.262], [8.279, 6.095, 12.429], [2.862, 2.906, 7.302], [1.826, 6.92, 8.655], [10.411, 3.842, 6.212], [3.382, 6.442, 12.256], [6.499, 3.457, 7.535], [7.624, 4.631, 7.579], [4.256, 3.054, 6.38], [7.015, 5.874, 6.756], [8.949, 10.359, 5.839], [4.302, 8.182, 13.95], [7.37, 8.236, 5.714], [9.162, 10.49, 12.104], [3.783, 0.12, 7.409], [2.586, 4.292, 10.084], [3.461, 9.398, 6.378], [7.01, 6.576, 11.33], [7.291, 8.768, 8.92], [8.755, 1.414, 7.905], [7.883, 3.648, 13.807], [8.111, 2.06, 14.222], [7.426, 3.927, 10.314], [7.882, 7.342, 15.504], [3.659, 4.897, 12.631], [2.096, 7.242, 5.509], [6.136, 8.044, 8.03], [7.091, 1.838, 5.776], [2.257, 4.223, 13.22], [9.135, 4.276, 7.125], [0.604, 6.722, 5.996], [6.324, 7.329, 6.566], [3.176, 3.6, 8.76], [0.996, 1.951, 12.633], [0.181, 10.082, 12.552], [7.176, 2.378, 9.876], [7.843, 4.937, 9.143], [9.776, 2.42, 5.63], [7.458, 7.667, 10.185], [1.771, 8.333, 9.536], [1.421, 3.504, 6.795], [3.222, 7.095, 7.832], [8.684, 3.762, 11.291], [3.409, 7.758, 6.353], [8.639, 8.682, 7.961], [8.748, 4.475, 12.722], [4.869, 7.239, 5.845], [3.954, 8.697, 11.193], [10.0, 7.893, 5.731], [8.78, 8.806, 6.312], [2.232, 0.073, 11.057], [7.026, 10.352, 9.168], [6.437, 5.041, 11.047], [1.037, 3.519, 12.403], [4.581, 4.7, 13.909], [1.266, 3.67, 10.804], [5.224, 0.85, 7.184], [3.758, 9.966, 8.87], [10.303, 4.329, 13.079], [3.8, 4.187, 11.164], [0.204, 5.249, 5.375], [0.657, 6.54, 7.613], [2.903, 9.384, 10.149], [5.748, 2.313, 6.663], [9.085, 0.506, 10.525], [0.134, 6.803, 14.426], [3.335, 2.487, 19.76], [7.834, 2.618, 23.619], [6.153, 9.762, 19.743], [3.296, 0.787, 15.623], [0.214, 2.263, 16.573], [4.928, 7.973, 19.489], [8.789, 6.29, 19.932], [5.61, 8.353, 17.569], [2.584, 6.123, 23.613], [10.069, 7.863, 19.438], [10.276, 2.621, 23.562], [8.28, 0.935, 18.12], [7.836, 6.117, 23.614], [2.578, 9.622, 23.617], [10.23, 7.874, 21.605], [8.981, 7.87, 23.192], [7.345, 10.001, 16.05], [6.394, 9.618, 22.092], [9.735, 6.256, 16.59], [8.982, 0.867, 23.194], [0.77, 5.981, 19.712], [7.507, 4.365, 21.802], [2.528, 0.257, 13.812], [8.825, 9.493, 19.58], [3.728, 0.869, 23.192], [4.98, 0.868, 21.607], [7.509, 0.866, 21.806], [4.368, 8.089, 15.902], [4.98, 7.867, 21.605], [3.728, 7.871, 23.189], [3.73, 4.37, 23.194], [9.793, 0.773, 19.541], [3.603, 6.298, 16.418], [5.088, 10.314, 15.412], [1.144, 6.123, 22.086], [7.359, 9.57, 18.012], [8.9, 2.586, 19.936], [6.394, 6.117, 22.091], [7.508, 7.869, 21.804], [4.98, 4.368, 21.609], [10.231, 0.869, 21.606], [0.815, 9.648, 19.942], [10.277, 6.122, 23.559], [2.075, 6.06, 17.963], [5.686, 1.445, 17.657], [3.146, 0.846, 17.683], [2.258, 7.874, 21.798], [2.259, 0.872, 21.8], [6.418, 3.484, 16.832], [6.393, 2.615, 22.092], [7.311, 2.684, 18.488], [1.142, 9.623, 22.087], [6.112, 2.376, 19.979], [4.578, 1.019, 19.411], [10.272, 9.623, 23.561], [1.145, 2.622, 22.089], [2.583, 2.622, 23.618], [1.917, 2.455, 15.613], [1.019, 7.917, 17.979], [1.001, 2.837, 19.875], [6.385, 6.432, 19.832], [5.019, 9.618, 23.56], [8.981, 4.367, 23.189], [5.025, 2.618, 23.566], [5.027, 6.122, 23.565], [7.829, 9.618, 23.625], [2.259, 4.371, 21.802], [3.593, 9.61, 19.515], [9.824, 4.368, 19.539], [10.231, 4.368, 21.604], [2.038, 9.748, 18.238], [8.338, 9.152, 12.499], [8.935, 7.744, 13.796], [5.92, 7.298, 12.229], [0.468, 0.669, 17.818], [3.151, 4.323, 15.404], [2.306, 4.078, 18.294], [9.962, 3.629, 17.69], [2.258, 3.146, 19.299], [0.215, 6.132, 15.591], [7.558, 5.844, 19.478], [9.289, 1.964, 15.314], [4.405, 2.547, 15.896], [8.579, 1.269, 12.9], [6.417, 0.212, 15.386], [6.721, 1.386, 14.718], [3.446, 6.828, 19.09], [8.555, 7.878, 17.749], [5.493, 2.529, 16.715], [1.271, 5.346, 16.021], [8.679, 7.143, 16.563]]}, "structure_after_r2SCAN": {"cell_angstrom": [10.5, 10.5, 29.0], "elements": "Si Si O O O O Si Si O Si Si Si O O Si O O O O O Si Si Si O Si Si O O Si Si O Si O O O O O Si Si O O O O O O O O O O O Si O Si O O O Si O O O Si O O O O O O O O Si Si O O O O O Hf Hf Hf O O O Hf O O O O O Hf O Hf O Hf O O O O Hf O O Hf O Hf Hf Hf O O Hf Hf O Hf O O O O O Hf O O O O O Hf Hf Hf O Hf O Hf O O O O O O Hf O O O O O Hf O Hf O In O O In O O B B B O O O B O O O B O B", "tags": "11101110100010000010101010011111000100001110011001001010010111100110010111211111121212222121212112221222111211222212111221212112221111222222112111111111111111111111", "positions_angstrom": [[1.501, 0.514, 12.493], [8.056, 1.103, 9.364], [2.06, 5.779, 9.72], [2.651, 1.291, 7.371], [7.652, 5.104, 18.689], [2.794, 9.572, 16.274], [4.338, 7.803, 12.386], [8.625, 1.405, 6.262], [8.318, 6.228, 12.355], [2.862, 2.906, 7.302], [1.826, 6.92, 8.655], [10.411, 3.842, 6.212], [3.319, 6.554, 12.244], [6.499, 3.457, 7.535], [7.624, 4.631, 7.579], [4.256, 3.054, 6.38], [7.015, 5.874, 6.756], [8.949, 10.359, 5.839], [4.31, 8.373, 13.874], [7.37, 8.236, 5.714], [9.1, 10.646, 12.063], [3.783, 0.12, 7.409], [2.622, 4.325, 10.078], [3.461, 9.398, 6.378], [7.0, 6.604, 11.315], [7.291, 8.768, 8.92], [8.755, 1.414, 7.905], [7.888, 3.864, 13.714], [8.074, 2.282, 14.124], [7.458, 3.946, 10.332], [7.895, 7.677, 15.376], [3.673, 5.015, 12.598], [2.096, 7.242, 5.509], [6.136, 8.044, 8.03], [7.091, 1.838, 5.776], [2.313, 4.257, 13.174], [9.135, 4.276, 7.125], [0.604, 6.722, 5.996], [6.324, 7.329, 6.566], [3.176, 3.6, 8.76], [0.905, 2.027, 12.593], [0.089, 10.176, 12.575], [7.181, 2.401, 9.898], [7.843, 4.937, 9.143], [9.776, 2.42, 5.63], [7.462, 7.68, 10.168], [1.75, 8.347, 9.511], [1.421, 3.504, 6.795], [3.222, 7.095, 7.832], [8.77, 3.858, 11.246], [3.409, 7.758, 6.353], [8.639, 8.682, 7.961], [8.814, 4.633, 12.65], [4.869, 7.239, 5.845], [3.937, 8.771, 11.155], [10.0, 7.893, 5.731], [8.78, 8.806, 6.312], [2.139, 0.094, 11.028], [7.026, 10.352, 9.168], [6.47, 5.048, 11.072], [1.059, 3.593, 12.384], [4.604, 4.921, 13.874], [1.318, 3.685, 10.787], [5.224, 0.85, 7.184], [3.758, 9.966, 8.87], [10.362, 4.48, 13.036], [3.854, 4.305, 11.134], [0.204, 5.249, 5.375], [0.657, 6.54, 7.613], [2.859, 9.417, 10.132], [5.748, 2.313, 6.663], [9.121, 0.602, 10.48], [0.139, 7.066, 14.251], [3.253, 2.888, 19.62], [7.745, 3.084, 23.488], [6.084, 10.201, 19.626], [3.245, 1.094, 15.523], [0.149, 2.662, 16.454], [4.852, 8.415, 19.38], [8.704, 6.738, 19.779], [5.568, 8.755, 17.472], [2.495, 6.588, 23.482], [9.993, 8.307, 19.311], [10.186, 3.087, 23.431], [8.254, 1.367, 17.982], [7.747, 6.582, 23.483], [2.488, 10.088, 23.486], [10.14, 8.339, 21.474], [8.891, 8.336, 23.061], [7.302, 10.339, 15.92], [6.304, 10.084, 21.961], [9.798, 6.712, 16.497], [8.892, 1.333, 23.063], [0.694, 6.42, 19.573], [7.418, 4.83, 21.671], [2.472, 0.399, 13.759], [8.757, 9.935, 19.456], [3.638, 1.335, 23.061], [4.891, 1.334, 21.476], [7.42, 1.331, 21.675], [4.335, 8.427, 15.826], [4.891, 8.333, 21.474], [3.639, 8.336, 23.058], [3.641, 4.836, 23.062], [9.736, 1.215, 19.414], [3.572, 6.637, 16.327], [5.032, 10.606, 15.277], [1.055, 6.588, 21.955], [7.305, 10.006, 17.896], [8.83, 3.028, 19.808], [6.305, 6.582, 21.96], [7.419, 8.335, 21.673], [4.891, 4.834, 21.478], [10.142, 1.335, 21.475], [0.739, 10.1, 19.823], [10.188, 6.588, 23.428], [1.978, 6.486, 17.832], [5.678, 1.789, 17.532], [3.138, 1.21, 17.572], [2.169, 8.339, 21.667], [2.17, 1.338, 21.669], [6.388, 3.826, 16.653], [6.304, 3.081, 21.961], [7.252, 3.109, 18.364], [1.052, 10.088, 21.956], [6.028, 2.823, 19.833], [4.523, 1.438, 19.291], [10.183, 10.088, 23.43], [1.055, 3.087, 21.958], [2.494, 3.088, 23.487], [1.87, 2.751, 15.519], [0.953, 8.361, 17.869], [0.932, 3.303, 19.75], [6.301, 6.867, 19.7], [4.93, 10.084, 23.428], [8.892, 4.832, 23.058], [4.936, 3.084, 23.435], [4.937, 6.588, 23.434], [7.74, 10.084, 23.494], [2.17, 4.837, 21.671], [3.519, 10.038, 19.45], [9.737, 4.808, 19.407], [10.141, 4.833, 21.472], [1.99, 10.155, 18.156], [8.208, 9.346, 12.394], [8.939, 7.98, 13.652], [5.878, 7.32, 12.173], [0.453, 1.11, 17.715], [3.159, 4.636, 15.39], [2.27, 4.511, 18.169], [9.916, 4.054, 17.558], [2.193, 3.578, 19.171], [0.221, 6.474, 15.458], [7.472, 6.28, 19.339], [9.24, 2.196, 15.222], [4.369, 2.845, 15.784], [8.537, 1.45, 12.823], [6.351, 0.512, 15.252], [6.64, 1.682, 14.574], [3.355, 7.319, 18.906], [8.526, 8.317, 17.608], [5.479, 2.852, 16.57], [1.26, 5.67, 15.881], [8.697, 7.558, 16.443]]}, "run_times": ["melt and quench of 2 cells with the learned potential PET-MAD, 64 runs (164 atoms): 2,029 to 5,369 s each on 4 vCPUs (AMD EPYC, Intel Xeon).", "r²SCAN relaxation, 127 runs (164 atoms): 110 to 740 s each on 16 vCPUs (AMD EPYC, Intel Xeon).", "HSE06 single point, 4 runs (164 atoms): 589 to 679 s each on 16 vCPUs (AMD EPYC)."]}